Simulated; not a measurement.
{"formula": "CaFeO3", "space_group": "P2_1/c", "property": "plasma frequency and Fermi velocity", "method": {"name": "r²SCAN+U (U = 2.5 eV on Fe)", "program": "The DFT code and BoltzTraP2 26.3.1", "known_error": "In our tests on 28 metals, its plasma frequencies missed the measured ones by 13% in the median and were mostly too high, most of all in the magnets Fe and FeSn, at 1.7 and 2.6 times the measured."}, "notes": ["BoltzTraP2 interpolated the bands from 5325 irreducible k-points. The sums over the Fermi surface are at 300 K, without spin–orbit coupling. The plasma frequency is Drude's, unscreened. All electrons are taken to have one mean free path λ, which isn't calculated. Correlations that make electrons heavier are left out.", "These figures depend on the U, and this method can leave a real Mott insulator metallic.", "These are the figures of the magnetic order that is given, and can change much with that order.", "The remaining notes are on the crystal's structure and ground state.", "The measured crystal that matches it was made under high pressure, and may be only metastable at normal pressure.", "r²SCAN+U can choose the wrong magnetic order, or give one to a crystal that really has none."], "caution": "Some of these results are doubtful; see the notes after them.", "values": {"plasma_frequency_eV": 0.94, "rms_fermi_velocity_1e5_m_per_s": 2.48, "resistivity_times_mean_free_path_1e-16_ohm_m2": 149, "lowest_plasma_frequency_eV": 0.91, "highest_plasma_frequency_eV": 1.01, "resistivity_times_mean_free_path_along_best_axis_1e-16_ohm_m2": 137, "resistivity_times_mean_free_path_along_worst_axis_1e-16_ohm_m2": 157, "spin_polarisation_of_current_percent": 100}, "structure": {"cell": {"a": 5.311, "b": 5.363, "c": 9.204, "beta": 125.19}, "sites": [["Ca", "4e", 0.2421, 0.0401, 0.75], ["Fe", "2a", 0, 0, 0], ["Fe", "2d", 0.5, 0, 0.5], ["O", "4e", 0.1724, 0.2157, 0.4632], ["O", "4e", 0.2478, 0.7102, 0.4634], ["O", "4e", 0.3171, 0.0139, 0.247]], "relaxed_in": "r²SCAN+U (U = 2.5 eV on Fe)", "starting_structure": "a calculated one from the Materials Project"}, "ground_state": {"method": "r²SCAN+U", "program": "dft", "energy_above_hull_meV_per_atom": 0, "magnetic_order": "ferromagnetic"}, "notes_on_the_results": {"notes": ["The plasma frequency is 1.01 eV at 15° from a, 0.92 at 15° from the normal to the ab plane and 0.91 along b, with a root mean square of 0.94.", "The resistivity times λ is 137 × 10⁻¹⁶ Ω m² at 17° from a, 154 at 17° from the normal to the ab plane and 157 along b, with a harmonic mean of 149.", "The mean plasma frequency is 0.94 eV for the majority spin and 0.00 eV for the minority spin, which add in squares. In these sums the two spins have 0.06 and 0.00 states per eV and atom. With one relaxation time, the current's spin polarisation is 100%, in favour of the majority spin.", "In this method it has few carriers, whose number rests on a slight overlap of the bands, so these figures are only rough.", "The remaining notes are on the crystal's structure and ground state.", "The crystal's structure is within 0.1 Å of space group Pnma.", "The crystal comes out as a metal with its U, which suits insulators: a U favours moments, and an order of charges or orbitals that would open a gap can be missed."]}, "run_times": {"this_property": ["r²SCAN+U single point with band energies, 25 runs (20 atoms, 420 k-points, spin-polarised): from 35 s (bands at 104 k-points) to 82 s (bands at 443 k-points) on 16 vCPUs (AMD EPYC), summing to 26 min.", "BoltzTraP2, band interpolation and Boltzmann transport, 4 runs (20 atoms): from 2 s (7 bands, 104 irreducible k-points) to 16 s (8 bands, 1,962 irreducible k-points) on 4 vCPUs (AMD EPYC), summing to 26 s.", "BoltzTraP2, band interpolation and Boltzmann transport (20 atoms, 8 bands, 5,325 irreducible k-points): 84 s on 32 vCPUs (Intel Xeon).", "Together these used 7.8 vCPU-hours."]}}